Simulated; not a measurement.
{"material": "amorphous Hf₇₀La₃₀ oxynitride with 31% N", "nominal_atomic_percent": {"Hf": 26.91, "La": 11.53, "N": 19.08, "O": 42.48}, "how_its_cells_were_made": "The learned potential PET-MAD-S 1.6 cooled 6 melts of about 102 atoms (starting temperature 4400 to 4500 K) at 97 to 99 K/ps, with its pressure corrected to DFT's, to 45% of their starting temperature, and then to 300 K in a few ps. VASP, in r²SCAN+rVV10 without spin, then relaxed each glass's atoms and volume at 0 K. Springs kept the hot anions from pairing. So fast a quench leaves more disorder than a real glass has, and the composition may really crystallise or unmix.", "cell": "Number 6 of 6. One cell's values scatter about the glass's.", "atoms_in_the_cell": {"Hf": 28, "La": 12, "N": 20, "O": 44}, "structure": {"method": "A learned potential's quench, last relaxed in r²SCAN+rVV10 by our DFT code.", "cubic_cell_side_angstrom": 11.361, "positions_angstrom": {"Hf": [[2.54, 8.82, 9.07], [3.62, 0.17, 3.69], [7.07, 3.74, 3.01], [0.03, 0.62, 10.11], [2.61, 6.88, 0.51], [10.76, 6.25, 1.46], [6.05, 1.36, 1.39], [7.28, 6.47, 3.65], [5.66, 9.16, 2.71], [3.06, 3.71, 1.99], [11.2, 6.13, 9.0], [8.9, 8.91, 3.84], [9.22, 0.3, 2.0], [4.68, 0.27, 7.51], [3.03, 10.2, 0.62], [6.49, 2.55, 8.97], [1.01, 0.99, 1.79], [6.01, 10.55, 10.71], [10.5, 0.34, 5.29], [10.12, 3.3, 3.15], [0.85, 4.11, 10.91], [5.48, 7.79, 9.52], [5.81, 3.73, 6.08], [4.0, 5.8, 4.13], [10.13, 5.92, 5.05], [7.56, 7.24, 0.65], [1.82, 11.35, 6.87], [11.17, 8.76, 7.06]], "La": [[3.33, 5.54, 8.07], [8.27, 10.92, 8.16], [7.95, 6.27, 8.12], [10.75, 9.12, 11.29], [1.72, 8.59, 3.8], [10.03, 3.08, 7.56], [3.49, 1.84, 10.32], [8.97, 3.05, 11.16], [6.98, 0.46, 4.96], [1.92, 2.91, 5.22], [5.38, 4.83, 11.31], [5.12, 8.56, 5.96]], "N": [[8.25, 2.25, 2.29], [6.56, 2.79, 11.03], [3.61, 7.0, 9.97], [0.62, 6.17, 10.96], [2.08, 10.73, 2.42], [10.53, 0.84, 0.57], [5.74, 0.66, 9.23], [6.75, 6.42, 10.26], [10.91, 1.36, 3.38], [5.56, 0.07, 2.99], [0.42, 1.45, 6.56], [4.57, 0.33, 0.45], [9.5, 7.29, 0.29], [5.52, 6.97, 7.7], [10.78, 4.15, 1.36], [7.1, 5.5, 1.75], [1.71, 0.17, 11.1], [3.35, 0.72, 5.66], [8.63, 4.63, 4.01], [7.59, 8.18, 2.55]], "O": [[3.49, 9.77, 7.44], [11.2, 4.2, 4.64], [11.36, 7.54, 5.51], [8.4, 7.22, 5.24], [6.11, 8.85, 0.6], [4.23, 9.63, 10.07], [2.87, 0.93, 8.4], [5.37, 7.35, 3.72], [3.09, 7.1, 5.21], [9.99, 9.72, 2.13], [7.5, 0.04, 0.68], [1.18, 4.59, 8.8], [8.48, 1.96, 8.99], [3.64, 8.46, 1.57], [3.94, 9.57, 4.1], [3.88, 4.35, 5.94], [11.25, 2.56, 9.82], [1.39, 7.4, 8.1], [6.25, 2.63, 4.5], [2.82, 4.61, 0.03], [5.92, 5.1, 4.5], [6.18, 10.54, 6.8], [9.72, 4.82, 9.55], [10.0, 10.62, 9.61], [0.74, 10.19, 5.53], [9.66, 9.95, 6.39], [1.77, 2.63, 0.78], [9.0, 1.31, 6.2], [10.11, 5.42, 7.02], [0.96, 10.04, 8.34], [5.01, 3.15, 1.99], [5.7, 1.94, 6.95], [8.95, 10.99, 3.99], [10.06, 7.79, 8.44], [1.12, 7.25, 1.96], [10.05, 7.04, 3.25], [4.73, 3.75, 9.03], [2.58, 1.96, 3.1], [7.25, 4.08, 7.46], [2.43, 4.56, 3.65], [6.86, 9.48, 4.47], [1.79, 8.76, 10.98], [6.98, 9.33, 9.37], [3.81, 5.74, 1.98]]}}, "density": {"method": "The volume that VASP's r²SCAN+rVV10 gave after the learned potential's quench.", "known_error": "It was 4% from the measured density (root mean square) in 45 oxide glasses and dense films.", "g_per_cm3": 8.66}, "thermal_conductivity": {"method": "Calculated by the harmonic theory of Allen and Feldman, in r²SCAN+rVV10 without spin, by our plane-wave PAW DFT code. That relaxed the cell's atoms again at its volume, to 0.003 eV/Å, and found its force constants by perturbation theory, at 500 eV and Γ. They were interpolated to 4×4×4 wavevectors, with the long-ranged forces of the Born charges. A mode's diffusivity sums its couplings to the others by the heat flux, and we gave that sum's delta function a Gaussian's standard deviation of 0.96 meV, which is four spacings of the lower half of the modes. The modes have Bose–Einstein statistics, and the structure is frozen at every temperature. Anharmonicity, the long free paths of sound waves, any electrons' heat and a film's interfaces are left out.", "known_error": "It usually reads low, and it failed its check on films. For about 55 bulk oxide glasses at room temperature, it gave a median 0.8 of the measured value, and 0.65 to 1.1 for eight in ten. About a quarter of those were measured as diffusivities, which we multiplied by our own heat capacities. For 19 oxide and nitride films the median was 0.8 too, but that range was 0.5 to 1.6, and it predicted the changes between one laboratory's films no better than assuming none. In–Zn and In–Ga–Zn oxides read 0.45 to 0.75, and no oxide of Hf or Zr could be checked. Other temperatures are nearly unchecked, and the cold values can be much lower still, as Si₃N₄'s was at 100 K.", "at_300_k_w_per_m_k": 0.785, "along_x_y_and_z_at_300_k_w_per_m_k": [0.766, 0.829, 0.76], "by_temperature_w_per_m_k": {"100 K": 0.416, "150 K": 0.557, "200 K": 0.66, "250 K": 0.734, "300 K": 0.785, "400 K": 0.848, "500 K": 0.882, "600 K": 0.902}}, "dielectric_response": {"method": "Perturbation theory in r²SCAN+rVV10 by our DFT code, on a shifted 2×2×2 mesh, with the ions' part from the harmonic modes at Γ. One soft mode can dominate that part in a cell.", "known_error": "These weren't themselves checked against measurements. In 356 oxide cells both constants were a median 2% above those of a method in VASP, whose static constant erred by about 25% against measured oxides. That one was 1.6 to 1.8 times too high for five of nine films with much La or Zr, and only 0.4 to 0.6 of the four highest measured constants, those of Nb₂O₅, SrTa₂O₆, LaLuO₃ and a bismuth borate.", "electronic_dielectric_constant": 5.27, "static_dielectric_constant": 26.1, "mean_born_charges_e": {"Hf": 4.7, "La": 4.23, "N": -3.23, "O": -2.67}}, "run_times": ["r²SCAN+rVV10 relaxation, perturbation theory with a field and Allen–Feldman sums in our DFT code (104 atoms): 1,039 s on 16 vCPUs (AMD EPYC)."]}